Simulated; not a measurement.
{"formula": "C13H10O3", "space_group": "P-1", "property": "spin–orbit splittings at the band edges", "method": {"name": "r²SCAN with spin–orbit coupling", "program": "dft", "known_error": "In our tests on 11 semiconductors with no atom heavier than tellurium, r²SCAN's split-off energies were typically 5% under the measured ones (in Carrier and Wei, arXiv:cond-mat/0403409), while its gaps are usually too narrow, and its spin splittings have had only one test against measurement (Sakano et al., arXiv:1205.3005)."}, "notes": ["The bands, and so the gap, were made self-consistent with spin–orbit coupling, with no atom moved.", "The crystal has an inversion, which with time reversal keeps every level twofold, so no band's spins are split.", "Coordinates of k are in the reciprocal axes of the conventional cell.", "The remaining notes are on the crystal's structure and ground state.", "In a crystal of molecules, the gap in r²SCAN+rVV10 was typically 35 to 45% narrower than by G₀W₀ in our tests."], "structure": {"cell": {"a": 7.218, "b": 7.439, "c": 9.331, "alpha": 75.53, "beta": 78.72, "gamma": 80.23}, "sites": [["C", "2i", 0.018, 0.1898, 0.056], ["C", "2i", 0.0472, 0.6837, 0.0733], ["C", "2i", 0.0563, 0.4238, 0.3436], ["C", "2i", 0.0761, 0.9173, 0.8101], ["C", "2i", 0.1194, 0.3749, 0.8341], ["C", "2i", 0.1201, 0.5032, 0.6992], ["C", "2i", 0.214, 0.1832, 0.0322], ["C", "2i", 0.2227, 0.6098, 0.1192], ["C", "2i", 0.227, 0.4788, 0.2552], ["C", "2i", 0.2365, 0.9854, 0.2671], ["C", "2i", 0.3275, 0.8745, 0.3957], ["C", "2i", 0.3299, 0.08, 0.1364], ["C", "2i", 0.4125, 0.3955, 0.3084], ["H", "2i", 0.0625, 0.3203, 0.4483], ["H", "2i", 0.2512, 0.5472, 0.6321], ["H", "2i", 0.2729, 0.9306, 0.496], ["H", "2i", 0.2928, 0.7314, 0.4216], ["H", "2i", 0.3542, 0.6517, 0.0499], ["H", "2i", 0.4094, 0.2499, 0.3686], ["H", "2i", 0.4436, 0.4716, 0.3856], ["H", "2i", 0.4824, 0.0794, 0.121], ["H", "2i", 0.4814, 0.8739, 0.3687], ["H", "2i", 0.4688, 0.5995, 0.7841], ["O", "2i", 0.0452, 0.985, 0.2925], ["O", "2i", 0.2442, 0.9353, 0.7731], ["O", "2i", 0.2789, 0.2923, 0.8986]], "relaxed_in": "r²SCAN+rVV10", "starting_structure": "a measured one from the Crystallography Open Database"}, "values": {"r²SCAN_gap_without_the_coupling_eV": 3.07, "r²SCAN_gap_with_the_coupling_eV": 3.07, "valence_top_at": "zone-boundary point k = (0.5, 0.5, 0.5)", "conduction_bottom_at": "near k = (0.23, 0.44, 0.37)", "valence_spin_splitting_meV": 0, "valence_spin_splitting_coefficient_α_eV_Å": 0, "conduction_spin_splitting_meV": 0, "conduction_spin_splitting_coefficient_α_eV_Å": 0}, "ground_state": {"method": "r²SCAN+rVV10", "program": "dft", "energy_above_hull_meV_per_atom": 202, "magnetic_order": "none"}, "notes_on_the_results": {"notes": ["Without the coupling, neither edge is a threefold level that lies clear of the other bands, so no split-off energy is given."]}, "run_times": {"this_property": ["r²SCAN single point, 2 runs (52 atoms): 5 s (24 k-points) and 18 s (90 k-points) on 16 vCPUs (AMD EPYC).", "r²SCAN single point with band energies, 2 runs (52 atoms, 24 k-points): 11 s (bands at 34 k-points) and 15 s (bands at 91 k-points) on 16 vCPUs (AMD EPYC).", "r²SCAN+SOC single point with band energies (52 atoms, 24 k-points, with a search for the band edges over many further k-points): 30 s on 16 vCPUs (Intel Xeon).", "Together these used 21 vCPU-minutes."]}}